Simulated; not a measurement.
{"material": "amorphous Hf₆₅Zr₃₅ oxynitride with 39% N", "nominal_atomic_percent": {"Hf": 24.31, "N": 24.41, "O": 38.18, "Zr": 13.09}, "how_its_cells_were_made": "The learned potential PET-MAD-S 1.6 cooled 6 melts of about 98 atoms (starting temperature 4400 to 4500 K) at 98 to 290 K/ps, with its pressure corrected to DFT's, to 45% of their starting temperature, and then to 300 K in a few ps. VASP, in r²SCAN+rVV10 without spin, then relaxed each glass's atoms and volume at 0 K. Springs kept the hot anions from pairing. So fast a quench leaves more disorder than a real glass has, and the composition may really crystallise or unmix.", "cell": "Number 4 of 6. One cell's values scatter about the glass's.", "atoms_in_the_cell": {"Hf": 24, "N": 24, "O": 38, "Zr": 13}, "structure": {"method": "A learned potential's quench, last relaxed in r²SCAN+rVV10 by our DFT code.", "cubic_cell_side_angstrom": 10.841, "positions_angstrom": {"Hf": [[3.71, 0.8, 6.92], [6.43, 4.52, 7.33], [5.95, 5.95, 10.27], [2.49, 7.23, 3.87], [3.99, 3.24, 9.53], [1.67, 3.81, 6.95], [6.9, 10.79, 2.52], [0.35, 4.63, 4.15], [5.34, 5.91, 3.85], [7.2, 1.91, 5.03], [4.18, 2.9, 4.49], [3.56, 10.52, 2.93], [8.11, 10.04, 10.19], [5.66, 9.35, 5.22], [0.58, 6.82, 6.89], [10.12, 10.27, 2.95], [8.58, 7.43, 2.09], [6.03, 8.58, 8.31], [8.92, 9.98, 6.22], [5.01, 2.66, 1.62], [0.28, 3.46, 9.73], [8.42, 6.93, 5.39], [0.63, 0.29, 9.1], [3.2, 5.4, 1.42]], "N": [[4.66, 4.58, 0.16], [4.33, 4.29, 2.93], [5.39, 0.59, 1.33], [0.2, 3.22, 2.64], [7.56, 9.28, 1.25], [7.3, 10.73, 4.98], [0.21, 4.9, 8.01], [2.07, 5.36, 5.62], [3.43, 2.03, 0.28], [8.78, 0.95, 2.52], [0.13, 3.1, 5.74], [6.08, 3.26, 9.01], [4.74, 9.69, 7.15], [5.39, 9.47, 3.19], [5.24, 4.66, 5.6], [4.26, 7.4, 5.15], [1.61, 4.22, 0.29], [1.6, 5.67, 2.89], [3.24, 1.76, 3.0], [8.1, 5.57, 6.98], [4.18, 6.96, 2.39], [10.39, 10.7, 4.87], [1.89, 10.64, 7.26], [4.37, 1.29, 8.72]], "O": [[5.93, 10.2, 9.64], [3.42, 4.34, 7.95], [7.61, 2.71, 6.87], [0.42, 1.63, 10.63], [10.15, 5.79, 5.47], [3.62, 10.36, 4.98], [9.33, 3.06, 8.75], [10.44, 8.58, 1.77], [7.83, 8.13, 9.3], [1.42, 2.29, 8.39], [2.69, 2.24, 5.85], [7.72, 1.2, 9.96], [1.74, 7.0, 0.63], [9.64, 3.92, 0.4], [5.13, 7.81, 10.14], [6.77, 6.69, 1.13], [3.6, 9.46, 1.06], [8.49, 3.35, 4.36], [9.66, 8.13, 6.5], [6.99, 8.21, 6.3], [7.21, 6.57, 3.76], [5.37, 1.75, 6.11], [2.13, 8.94, 2.95], [7.11, 3.18, 1.29], [8.91, 8.53, 3.83], [1.02, 0.12, 2.0], [5.88, 2.1, 3.57], [2.55, 7.32, 7.62], [2.07, 10.17, 10.11], [10.07, 10.04, 10.04], [7.7, 5.24, 9.65], [5.53, 6.3, 8.09], [9.65, 5.67, 2.79], [10.11, 0.46, 7.41], [1.35, 8.07, 5.38], [0.03, 7.53, 8.65], [9.56, 6.69, 0.28], [7.65, 10.31, 7.89]], "Zr": [[4.11, 0.15, 10.52], [7.89, 3.24, 10.24], [0.2, 5.52, 1.23], [5.39, 8.33, 1.37], [9.21, 6.69, 9.17], [3.82, 5.98, 6.66], [2.78, 8.97, 6.51], [0.61, 1.04, 6.0], [6.43, 1.2, 8.32], [1.59, 2.1, 1.55], [8.99, 2.98, 2.43], [9.42, 3.94, 6.85], [1.44, 8.94, 0.89]]}}, "density": {"method": "The volume that VASP's r²SCAN+rVV10 gave after the learned potential's quench.", "known_error": "It was 4% from the measured density (root mean square) in 45 oxide glasses and dense films.", "g_per_cm3": 8.36}, "thermal_conductivity": {"method": "Calculated by the harmonic theory of Allen and Feldman, in r²SCAN+rVV10 without spin, by our plane-wave PAW DFT code. That relaxed the cell's atoms again at its volume, to 0.003 eV/Å, and found its force constants by perturbation theory, at 500 eV and Γ. They were interpolated to 4×4×4 wavevectors, with the long-ranged forces of the Born charges. A mode's diffusivity sums its couplings to the others by the heat flux, and we gave that sum's delta function a Gaussian's standard deviation of 1.1 meV, which is four spacings of the lower half of the modes. The modes have Bose–Einstein statistics, and the structure is frozen at every temperature. Anharmonicity, the long free paths of sound waves, any electrons' heat and a film's interfaces are left out.", "known_error": "It usually reads low, and it failed its check on films. For about 55 bulk oxide glasses at room temperature, it gave a median 0.8 of the measured value, and 0.65 to 1.1 for eight in ten. About a quarter of those were measured as diffusivities, which we multiplied by our own heat capacities. For 19 oxide and nitride films the median was 0.8 too, but that range was 0.5 to 1.6, and it predicted the changes between one laboratory's films no better than assuming none. In–Zn and In–Ga–Zn oxides read 0.45 to 0.75, and no oxide of Hf or Zr could be checked. Other temperatures are nearly unchecked, and the cold values can be much lower still, as Si₃N₄'s was at 100 K.", "at_300_k_w_per_m_k": 0.809, "along_x_y_and_z_at_300_k_w_per_m_k": [0.796, 0.825, 0.807], "by_temperature_w_per_m_k": {"100 K": 0.398, "150 K": 0.548, "200 K": 0.663, "250 K": 0.748, "300 K": 0.809, "400 K": 0.886, "500 K": 0.93, "600 K": 0.955}}, "dielectric_response": {"method": "Perturbation theory in r²SCAN+rVV10 by our DFT code, on a shifted 2×2×2 mesh, with the ions' part from the harmonic modes at Γ. One soft mode can dominate that part in a cell.", "known_error": "These weren't themselves checked against measurements. In 356 oxide cells both constants were a median 2% above those of a method in VASP, whose static constant erred by about 25% against measured oxides. That one was 1.6 to 1.8 times too high for five of nine films with much La or Zr, and only 0.4 to 0.6 of the four highest measured constants, those of Nb₂O₅, SrTa₂O₆, LaLuO₃ and a bismuth borate.", "electronic_dielectric_constant": 5.84, "static_dielectric_constant": 26.6, "mean_born_charges_e": {"Hf": 4.93, "N": -3.37, "O": -2.73, "Zr": 5.09}}, "notes_on_the_results": {"remarks": ["2 of the 6 melts showed Bragg peaks at first, and ended amorphous only when cooled again, faster."]}, "run_times": ["r²SCAN+rVV10 relaxation, perturbation theory with a field and Allen–Feldman sums in our DFT code (99 atoms): 809 s on 16 vCPUs (AMD EPYC)."]}